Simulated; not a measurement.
{"formula": "CaAgAu3", "space_group": "Cmcm", "property": "orbital make-up of the electronic states", "method": {"name": "r²SCAN, with Löwdin's projections of the states", "program": "our DFT code", "known_error": "In our tests on 61 crystals, our DFT code and VASP agreed within 0.05 eV on a centre and 1 point on a share nine times in ten, but another choice of orbitals often changes a share by 10 to 60% of itself, and typically moves a centre by 0.1 eV, or by 0.3 for an early metal's d and 0.7 for a metal's p."}, "notes": ["Our DFT code projects the states on free atoms' orbitals, made orthogonal by Löwdin's method, and our own script averages over energy, so counts and shares are approximate.", "A shell's centre is the mean energy of the middle 80% of its filled states, over all its element's atoms, and its marks are the means around their 10% and 90% points. Its count includes its share of the bonds, so a formally empty shell has one too.", "Energies are from the Fermi level, and states are counted down to −12 eV. A shell may have gaps between its marks, so its centre is a mean and needn't be a level. Weight in a distant band can pull a mark far out, and the centre too.", "Densities of states are of both spins, and are converged to about 5%, except beside narrow peaks and in dips. Those at the Fermi level are averaged over about 0.1 eV, so beside a steep edge they take in its tail.", "The empty d shell of Ca is projected on for the shares, and not for the counts.", "The d shell of Ca is wide enough to take in part of the neighbours' states, so its weight at the Fermi level can be too high.", "These states are calculated without spin–orbit coupling, which would split Au 5d."], "caution": "Some of these results are doubtful; see the notes after them.", "structure": {"cell": {"a": 5.611, "b": 13.665, "c": 5.464}, "sites": [["Ca", "4c", 0, 0.3848, 0.25], ["Ag", "4a", 0, 0, 0], ["Au", "4c", 0, 0.819, 0.25], ["Au", "8g", 0.2484, 0.6454, 0.25]], "relaxed_in": "r²SCAN", "starting_structure": "a calculated one from the Alexandria database"}, "values": {"filled_shells": {"Ag 4d": {"electrons_per_atom": 9.9, "centre_eV": -4.88, "lower_mark_eV": -6.4, "upper_mark_eV": -3.1}, "Au 5d": {"electrons_per_atom": 9.8, "centre_eV": -4.45, "lower_mark_eV": -6.0, "upper_mark_eV": -2.9}}, "states_at_the_fermi_level_per_eV_per_atom": 0.27, "mean_states_per_eV_per_atom_in_ranges_from_the_fermi_level": {"−1.5 to 0 eV": 0.25, "−0.3 to 0 eV": 0.3, "0 to 0.3 eV": 0.27, "0 to 1.5 eV": 0.37}, "shares_at_the_fermi_level_percent": {"Ca 3d": 19, "Au 5d": 11, "Ag 4d": 4, "the rest": 66}, "states_at_the_fermi_level_per_eV_per_atom_of_its_element": {"Ca 3d": 0.26, "Ag 4d": 0.052, "Au 5d": 0.05}}, "ground_state": {"method": "r²SCAN", "program": "our DFT code", "energy_above_hull_meV_per_atom": 66, "magnetic_order": "none"}, "notes_on_the_results": {"notes": ["Within 1.5 eV of the Fermi level the density of states, per eV and atom and averaged over about 0.1 eV, is highest (0.48) at +1.20 eV. Within 1.5 eV of the Fermi level it is lowest (0.22) at −0.40 eV.", "The rest of the states lies in shells that aren't named, such as most elements' outer s, or in no orbital, as between the atoms. At the Fermi level it is so large that the named shells are a poor description. Most metals' empty p shells aren't projected on, so their neighbours' counts and shares take in part of that weight."]}, "run_times": {"this_property": ["Our DFT code, r²SCAN single point with density of states, 2 runs (10 atoms, 7×7×7 k-mesh, 2,028-point k-mesh for the density of states): 66 to 80 s each on 16 vCPUs (Intel Xeon).", "Of these, the runs added for the analysis of the shells (methods run: r²SCAN) used 18 vCPU-minutes.", "Of these, the runs added for the analysis of the Fermi level (methods run: r²SCAN) used 21 vCPU-minutes.", "A calculation may also rest on runs that weren't added for it."]}}